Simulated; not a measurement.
{"formula": "Rb2EuMgSb2", "space_group": "P-4m2", "property": "magnetic ground state among collinear orders", "method": {"name": "r²SCAN+rVV10", "program": "dft", "known_error": "On compounds whose moments are Eu's in our tests, it told rightly whether a magnet has a net moment or is an antiferromagnet in 40 of 65, gave a net moment to 25 of the 51 antiferromagnets, and gave moments to all 6 that have no magnetic order. Its competing phases and elements may have used any of our builds. Put on one zero, their energies agreed within 0.13 meV per atom in nine of ten, but about one magnetic run in fifty ended in another state."}, "notes": ["The moments are spins alone, and a site's is that within a sphere whose radius is about 0.4 of its atom's shortest bond.", "The values with spin–orbit coupling rest on a further run, with no atom moved and the spins started along c. All the others leave it out.", "r²SCAN can make the volume of a compound of divalent Eu 5% too small.", "r²SCAN puts europium's filled 4f states too high, so the real gap may be much wider than r²SCAN's.", "The ground state's two gaps alone don't show whether spin–orbit coupling has inverted the bands.", "With spin–orbit coupling a gap in r²SCAN+rVV10 is usually too narrow, unless the bands are inverted, so it needn't be nearer the real one than the gap without."], "caution": "Some of these results are doubtful; see the notes after them.", "values": {"magnetic_order": "antiferromagnetic", "kind_of_order_is_decided_in_this_method": true, "net_moment_μB_per_formula_unit": 0.0, "site_moments_μB": {"Eu": [6.86, -6.86]}, "with_spin_orbit": {"sizes_of_spin_moments_μB": {"Eu": 6.83}}, "without_it_on_the_same_k_points": {"sizes_of_spin_moments_μB": {"Eu": 6.86}}, "list_of_orders": [{"order": "the ground state's order (spins opposed in all of the Eu–Eu pairs at 5.16 Å and none at 8.56 Å)", "energy_meV_per_magnetic_atom": -4.0}, {"order": "spins opposed in all of the Eu–Eu pairs at 5.16 Å and all at 8.56 Å", "energy_meV_per_magnetic_atom": -4.0}, {"order": "spins opposed in half of the Eu–Eu pairs at 5.16 Å and all at 8.56 Å", "energy_meV_per_magnetic_atom": -1.6}, {"order": "spins opposed in half of the Eu–Eu pairs at 5.16 Å and none at 8.56 Å", "energy_meV_per_magnetic_atom": -1.6}, {"order": "parallel spins", "energy_meV_per_magnetic_atom": 0}]}, "structure": {"cell": {"a": 5.161, "c": 8.558}, "sites": [["Rb", "2g", 0, 0.5, 0.3595], ["Eu", "1a", 0, 0, 0], ["Mg", "1b", 0.5, 0.5, 0], ["Sb", "2g", 0, 0.5, 0.7981]], "relaxed_in": "r²SCAN+rVV10", "starting_structure": "a calculated one from the Open Quantum Materials Database"}, "ground_state": {"method": "r²SCAN+rVV10", "program": "dft", "energy_above_hull_meV_per_atom": 19}, "notes_on_the_results": {"notes": ["By their coarse meshes of k-points, the list's energies can be several meV off.", "Spins are opposed in all of the Eu–Eu pairs at 5.16 Å and in none at 7.30 Å. The spins form alternating (110) layers, 3.6 Å apart.", "This is the lowest state found from six collinear starts. The list's distances and energies, per Eu, are from rougher runs with fewer k-points, on the structure relaxed from parallel spins. With the full k-points, and relaxed only where that promised a gain, this state lies 3.2 meV per Eu below parallel spins. Relaxing this order promised next to no gain, so its structure is the one to which the parallel start relaxed. The list leaves out further states, from −0.5 up."]}}